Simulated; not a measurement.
{"formula": "BaP2", "space_group": "P2_1/c", "property": "surface energy and band edges", "of": {"face": "(1 0 -1)", "termination": "half a plane of Ba, with Ba at 0.65 Å and P at 0.78 Å beneath it as cut"}, "method": {"name": "r²SCAN+rVV10 on a slab, with HSE06 for the band edges that are marked so", "program": "dft", "known_error": "In our tests on ten faces, ionisation energies were on average 0.4 eV off in HSE06 and 0.8 in r²SCAN, and up to 1.1 and 1.7 too low (MgO), and seven faces' affinities 0.3 and 0.4 eV off on average, and up to 0.9 and 1.2; the surface energy is untested."}, "notes": ["The band edges given are the crystal's own.", "Broken P–P bonds may be left dangling, and a face that rebonds can have a far lower energy and other band edges.", "The surface stress is rough: in our test on one face of a metal, it went from 0.8 to 1.9 N/m with the mesh and the thickness.", "The cut leaves half of one plane on each side, and a face that ends in a whole plane can have very different values.", "The slab is bare and stoichiometric. A learned potential (PET-OMat) chose its cut and starting positions, from which r²SCAN+rVV10 relaxed it, with its middle held. A reconstruction may have been missed."], "caution": "Some of these results are doubtful; see the notes after them.", "structure": {"cell": {"a": 6.372, "b": 12.17, "c": 7.711, "beta": 126.73}, "sites": [["Ba", "2a", 0, 0, 0], ["Ba", "4e", 0.2731, 0.1611, 0.6666], ["P", "4e", 0.1764, 0.7054, 0.3473], ["P", "4e", 0.32, 0.6263, 0.9686], ["P", "4e", 0.4319, 0.6075, 0.3045]], "relaxed_in": "r²SCAN+rVV10", "starting_structure": "a calculated one from the Materials Project", "slab": {"atoms": 108, "thickness_A": 18.4, "surface_cell": {"a": 12.17, "b": 12.85, "gamma": 90.0}}}, "values": {"surface_energy_J_per_m2": 0.74, "ionisation_energy_eV": 3.39, "electron_affinity_eV": 2.67, "ionisation_energy_hse06_eV": 3.57, "electron_affinity_hse06_eV": 2.45, "work_function_eV": 3.19, "gap_at_face_eV": 0.0, "tensile_surface_stress_averaged_over_directions_N_per_m": 0.9, "outer_atoms_move_out_from_slab_middle_A": {"Ba": -0.24}}, "ground_state": {"method": "r²SCAN+rVV10", "program": "dft", "energy_above_hull_meV_per_atom": 0, "magnetic_order": "none"}, "notes_on_the_results": {"notes": ["The face has states of its own at the Fermi level. Moments or a larger reconstruction could open a gap and lower the energy.", "HSE06 was run on a mesh that is coarse for a slab with no gap, so its band edges are less sure.", "The cut breaks 14.1 Ba–P (3.24 to 3.38 Å) and 2.6 P–P (2.20 Å) bonds per nm², besides 5.1 Ba–P (3.78 to 3.93 Å) contacts, for the two new faces together.", "Another cut of this face gives 0.74 J/m², as the mean of its two sides.", "The remaining notes are on the crystal's structure and ground state.", "At its size, the gap in r²SCAN+rVV10 is typically 20 to 40% too narrow, by our tests, and can be under half the real one."]}, "run_times": {"this_property": ["The learned potential PET-OMat, first guess at the structure, which DFT may not use (18 atoms): 13 s on 4 vCPUs (AMD EPYC).", "The learned potential PET-OMat, screening and relaxations of candidate slabs, 3 runs (at most 128 atoms): from 2.1 min (1 face) to 11 min (15 faces) on 16 vCPUs (AMD EPYC), summing to 16 min.", "r²SCAN+rVV10 relaxation in a fixed cell, 14 runs (cell with vacuum): from 24 s (36 atoms, 9 k-points, 5 steps) to 4.1 min (108 atoms, 9 k-points, 9 steps) on 16 vCPUs (AMD EPYC), summing to 22 min.", "r²SCAN+rVV10 single point, 21 runs: from 8 s (18 atoms, 90 k-points) to 4.3 min (108 atoms, 25 k-points, cell with vacuum) on 16 vCPUs (AMD EPYC), summing to 28 min.", "r²SCAN+rVV10 single point with band energies, 3 runs: from 11 s (18 atoms, 40 k-points, bands at 1 k-point) to 4.7 min (108 atoms, 25 k-points, bands at 14 k-points, cell with vacuum) on 16 vCPUs (AMD EPYC), summing to 6.3 min.", "HSE06 single point with band energies (18 atoms, 40 k-points, bands at 2 k-points): 22 s on 32 vCPUs (AMD EPYC).", "HSE06 single point, 2 runs (36 atoms, 8 k-points, cell with vacuum): 16 to 55 min each on 16 vCPUs (AMD EPYC).", "HSE06 single point (72 atoms, 4 k-points, cell with vacuum): 2.7 h on 32 vCPUs (AMD EPYC).", "Together these used 124 vCPU-hours.", "These runs were for 5 cuts of its faces together."]}}